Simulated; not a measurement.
{"formula": "Y6Co2Ge", "space_group": "Immm", "property": "altermagnetism and spin splitting", "method": {"name": "r²SCAN", "program": "dft", "known_error": "Its classing of a given order agreed with a second analysis for all 137 antiferromagnets in our tests, so it is as sure as the calculated order and structure."}, "notes": ["The remaining notes are on the crystal's structure and ground state.", "r²SCAN puts the magnetic metals Cr, Fe and Co too low in energy beside many of their compounds, so one that has been made can seem unstable, most of all where that element is among its competing phases.", "r²SCAN can give a metal moments that are too large, or that the real one lacks, and can choose the wrong order."], "structure": {"cell": {"a": 9.344, "b": 9.636, "c": 9.848}, "sites": [["Y", "8l", 0, 0.3068, 0.2422], ["Y", "8m", 0.1823, 0, 0.1725], ["Y", "8n", 0.2771, 0.3227, 0], ["Co", "4g", 0, 0.1691, 0], ["Co", "4i", 0, 0, 0.3885], ["Ge", "2b", 0, 0.5, 0.5], ["Ge", "2d", 0.5, 0, 0.5]], "relaxed_in": "r²SCAN", "starting_structure": "a calculated one from the Alexandria database"}, "values": {"is_altermagnet": false, "largest_spin_moment_within_a_sphere_μB": 1.17}, "ground_state": {"method": "r²SCAN", "program": "dft", "energy_above_hull_meV_per_atom": 61, "magnetic_order": "antiferromagnetic"}, "notes_on_the_results": {"notes": ["In the calculated order, spins are parallel out to 3.26 Å, and opposed in all of the Co1–Co2 pairs at 4.16 Å and in half at 5.76 Å. An element's sites are numbered as they come in the structure. The real crystal's pattern can be another.", "It isn't an altermagnet, since a translation takes one spin's atoms to the other's, which makes the two spins' bands the same at every k-point. None of the orders that were searched is one."]}}